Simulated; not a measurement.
{"formula": "Ba2CaIn2O6", "space_group": "I4/mmm", "property": "Seebeck coefficient against doping and temperature", "of": {"carriers": "holes"}, "method": {"name": "Boltzmann equation at a constant relaxation time, on HSE06's bands with spin–orbit coupling, as our own script fitted them to its levels and r²SCAN's", "program": "The DFT code and BoltzTraP2 26.3.1", "known_error": "In our only tests with gaps over 1 eV in r²SCAN, on three oxides and TiCoSb, whose gaps reach 2.2 eV, it fell short of all 14 measured coefficients, typically by a third. Our checks add no k-points between the lines that a note describes, so a value can occasionally be off by several times what they show, above all where many bands cross near an edge, as in a supercell."}, "notes": ["Each mass is that of one parabolic band with as many holes and the same conductivity or Seebeck coefficient.", "While one sign of carrier conducts, the coefficient depends on how the relaxation time changes with energy, and not on its length. The second set of values has scattering in proportion to the density of states, which in doped crystals missed measurements by more, nearly always falling short, and sometimes had the wrong sign.", "Doping only moves the Fermi level in the static crystal's bands, which is crude at 10²¹ per cm³. Phonon drag and polarons are left out, and whether the crystal can be so doped or so heated isn't calculated.", "The remaining notes are on the crystal's structure and ground state.", "The gap of an oxide of Zn, Cd, In or tetravalent Sn in r²SCAN is often half the real one."], "caution": "Some of these results are doubtful; see the notes after them.", "structure": {"cell": {"a": 4.124, "c": 20.668}, "sites": [["Ba", "4e", 0, 0, 0.1803], ["Ca", "2a", 0, 0, 0], ["In", "4e", 0, 0, 0.4074], ["O", "4e", 0, 0, 0.3054], ["O", "8g", 0, 0.5, 0.0725]], "relaxed_in": "r²SCAN", "starting_structure": "a calculated one from the Open Quantum Materials Database"}, "values": {"net_doping_per_cm3": [1e+18, 1e+19, 1e+20, 1e+21], "seebeck_coefficient_microvolt_per_K": {"300 K": [533, 336, 147, 36], "600 K": [618, 420, 228, 72], "900 K": [670, 472, 276, 106]}, "seebeck_coefficient_with_scattering_by_density_of_states_microvolt_per_K": {"300 K": [514, 315, 116, 26], "600 K": [578, 380, 186, 47], "900 K": [625, 426, 232, 66]}, "seebeck_coefficient_by_axis_microvolt_per_K": {"a": {"300 K": [533, 336, 147, 36], "600 K": [618, 420, 228, 72], "900 K": [670, 471, 276, 105]}, "c": {"300 K": [null, null, null, null], "600 K": [null, null, null, null], "900 K": [null, null, null, null]}}, "conductivity_over_relaxation_time_1e18_per_ohm_m_s": {"300 K": [0.031, 0.31, 3.0, 27], "600 K": [0.03, 0.3, 2.9, 27], "900 K": [0.028, 0.28, 2.8, 26]}, "conductivity_over_relaxation_time_by_axis_1e18_per_ohm_m_s": {"a": {"300 K": [0.047, 0.47, 4.6, 41], "600 K": [0.045, 0.45, 4.4, 40], "900 K": [0.043, 0.43, 4.2, 39]}, "c": {"300 K": [null, null, null, null], "600 K": [null, null, null, null], "900 K": [null, null, null, null]}}, "fermi_level_below_the_valence_band_top_eV": {"300 K": [-0.11, -0.05, 0.03, 0.25], "600 K": [-0.26, -0.14, 0.0, 0.24], "900 K": [-0.43, -0.25, -0.06, 0.22]}, "conductivity_mass_in_electron_masses": {"300 K": [0.9, 0.91, 0.93, 1.0], "600 K": [0.95, 0.95, 0.96, 1.1], "900 K": [0.99, 0.99, 1.0, 1.1]}, "seebeck_mass_in_electron_masses": {"300 K": [1.4, 1.4, 1.3, 1.2], "600 K": [1.3, 1.3, 1.3, 1.2], "900 K": [1.3, 1.3, 1.3, 1.3]}, "highest_power_factor_over_relaxation_time_1e10_W_per_m_K2_s": {"300 K": 6.6, "600 K": 18, "900 K": 31}, "doping_at_that_power_factor_per_cm3": {"300 K": 3e+20, "600 K": 3e+20, "900 K": 5e+20}, "seebeck_coefficient_at_that_power_factor_microvolt_per_K": {"300 K": 86, "600 K": 140, "900 K": 151}, "with_a_coefficient_of_at_least_100_microvolt_per_K": {"highest_power_factor_over_relaxation_time_1e10_W_per_m_K2_s": {"300 K": null}, "doping_at_that_power_factor_per_cm3": {"300 K": null}, "seebeck_coefficient_at_that_power_factor_microvolt_per_K": {"300 K": null}}, "gap_of_these_bands_eV": 2.28}, "ground_state": {"method": "r²SCAN", "program": "dft", "energy_above_hull_meV_per_atom": 35, "magnetic_order": "none"}, "notes_on_the_results": {"notes": ["The bands are r²SCAN's, corrected by a fit to HSE06's own levels at 44 k-points. Near the edges the fit misses a point that is left out of it by about 2 meV, on average.", "The bands have a gap of 2.28 eV, against a gap of 1.52 eV in r²SCAN with spin–orbit coupling.", "Within 0.3 eV of their top, the valence bands have maxima at the zone-boundary point k = (0.5, 0.5, 0) (one valley) and at the zone-boundary point k = (0.5, 0.5, 0.5) (one valley, 0.10 eV lower). Here k is in the reciprocal axes of the conventional cell. Valleys with a barrier of under 15 meV between them count as one. Where two bands cross, the interpolation can make the crossing look like a valley.", "The sums count the calculated bands' states within 1.2 eV of the band edges, with BoltzTraP2's limit on the Fermi function's argument (fd._FD_XMAX) set to 60. For the second set, our script finds the mean squared velocity at each energy in bins of 0.005 meV, on up to eight randomly shifted k-meshes.", "BoltzTraP2 interpolated the bands from 234 k-points that symmetry leaves distinct, and misses further points near the edges by about 1 meV. The crystal's lattice planes lie up to 10.3 Å apart, so each k-point near a band edge was put on a line of 12 across the zone, at right angles to those planes. As a check, the sums were repeated with lines of half as many, and with a Fourier series that is smoother from one line to the next, each time with other random shifts. That changes the given tables of Seebeck coefficients and conductivities by 1% or less, with a coefficient's size taken as at least 86 μV/K and at most 500. Any that it changes by over 5%, or doesn't give, is null, as is an axis's coefficient wherever its conductivity is. So is any mass or power factor that rests on one, or itself changes by over 10%, or whose best doping isn't settled. The values along an axis are null wherever it conducts under 2% as well as the best, since the fit's errors of a few meV can exceed the bands' own dispersion along it.", "The values without an axis are for grains of all orientations side by side. It can conduct under 5% as well along c as it does at best, so the coefficient there is of little use.", "The highest power factor is sought among the dopings of 10¹⁷ to 10²¹ per cm³ that give the coefficient the carriers' own sign, and leave the Fermi level within 0.5 eV of the gap. At 300 K its coefficient is under 100 μV/K in size, so the carriers' own conduction of heat would leave a poor thermoelectric."]}, "run_times": {"this_property": ["r²SCAN+SOC single point with band energies, 3 runs (11 atoms, 64 k-points): from 12 s (bands at 30 k-points) to 27 s (bands at 93 k-points) on 16 vCPUs (Intel Xeon), summing to 60 s.", "r²SCAN+SOC single point with band energies, 2 runs (11 atoms, 64 k-points): 23 s (bands at 6 k-points) and 26 s (bands at 4 k-points) on 4 vCPUs (Intel Xeon).", "Gaussian-process model of a hybrid's correction to the bands, 3 runs: 1 to 2 s each on 4 vCPUs (AMD EPYC), summing to 4 s.", "HSE06+SOC single point with band energies, 2 runs (11 atoms, 25 k-points, light settings): 73 s (bands at 17 k-points) and 90 s (bands at 21 k-points) on 16 vCPUs (Intel Xeon).", "r²SCAN+SOC single point with band energies (11 atoms, 64 k-points, bands at 114 k-points): 14 s on 16 vCPUs (Intel Xeon).", "BoltzTraP2, band interpolation and Boltzmann transport, 3 runs (11 atoms, 7 bands): from 17 s to 20 s (both of those: 234 irreducible k-points) on 4 vCPUs (Intel Xeon), summing to 55 s.", "BoltzTraP2, band interpolation and search for valleys (11 atoms, 7 bands, 126 irreducible k-points): 5 s on 4 vCPUs (Intel Xeon).", "Together these used 71 vCPU-minutes."]}}